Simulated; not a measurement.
{"formula": "Y2Ni3Si2", "space_group": "C2/m", "property": "plasma frequency and Fermi velocity", "method": {"name": "r²SCAN", "program": "The DFT code and BoltzTraP2 26.3.1", "known_error": "In our tests on 28 metals, its plasma frequencies missed the measured ones by 13% in the median and were mostly too high, most of all in the magnets Fe and FeSn, at 1.7 and 2.6 times the measured."}, "notes": ["BoltzTraP2 interpolated the bands from 523 irreducible k-points. The sums over the Fermi surface are at 300 K, without spin–orbit coupling. The plasma frequency is Drude's, unscreened. All electrons are taken to have one mean free path λ, which isn't calculated. Correlations that make electrons heavier are left out."], "values": {"plasma_frequency_eV": 3.83, "rms_fermi_velocity_1e5_m_per_s": 3.73, "resistivity_times_mean_free_path_1e-16_ohm_m2": 13.1, "lowest_plasma_frequency_eV": 2.82, "highest_plasma_frequency_eV": 5.13, "resistivity_times_mean_free_path_along_best_axis_1e-16_ohm_m2": 7.59, "resistivity_times_mean_free_path_along_worst_axis_1e-16_ohm_m2": 22.9}, "structure": {"cell": {"a": 10.281, "b": 3.697, "c": 6.675, "beta": 117.51}, "sites": [["Y", "4i", 0.3677, 0, 0.2415], ["Ni", "2a", 0, 0, 0], ["Ni", "4i", 0.1451, 0, 0.4252], ["Si", "4i", 0.3569, 0, 0.7806]], "relaxed_in": "r²SCAN", "starting_structure": "a calculated one from the Alexandria database"}, "ground_state": {"method": "r²SCAN", "program": "dft", "energy_above_hull_meV_per_atom": 65, "magnetic_order": "none"}, "notes_on_the_results": {"notes": ["The plasma frequency is 5.13 eV along b, 3.13 at 17° from the normal to the bc plane and 2.82 at 17° from c, with a root mean square of 3.83. On their own k-mesh, these sums have 0.65 states per eV and atom at the Fermi level.", "The resistivity times λ is 7.59 × 10⁻¹⁶ Ω m² along b, 18.7 at 9° from the normal to the bc plane and 22.9 at 9° from c, with a harmonic mean of 13.1.", "The remaining notes are on the crystal's structure and ground state.", "Another structure of this formula, one built by analogy with a form of La₂Ni₃Si₂, in space group P2_1/c, lies 20 meV per atom below the crystal."]}, "run_times": {"this_property": ["r²SCAN single point with band energies, 3 runs (7 atoms, 432 k-points): from 9 s (bands at 198 k-points) to 13 s (bands at 320 k-points) on 16 vCPUs (AMD EPYC), summing to 31 s.", "BoltzTraP2, band interpolation and Boltzmann transport, 2 runs (7 atoms, 5 bands): 4 s (198 irreducible k-points) and 4 s (523 irreducible k-points) on 4 vCPUs (AMD EPYC).", "Together these used 8.8 vCPU-minutes."]}}